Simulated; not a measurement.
{"formula": "Mn2Au8Zn", "space_group": "C2/m", "property": "Bader charges", "method": {"name": "r²SCAN, with Bader's analysis of the density", "program": "our DFT code", "known_error": "In our tests on over 100 crystals, our DFT code's and VASP's mean charges of an element differed by 0.01 e in the median, and by about 0.3 e at most, in perchlorates, where our DFT code's match a calculation with all the electrons."}, "notes": ["Sites are numbered by element in the order of the structure's list, and are given only where an element's atoms differ by 0.05 e or more.", "A Bader charge is not an oxidation state: in a salt it's usually smaller, and in an alloy it also counts how the atoms share the space.", "Our own script averages the atoms' charges, and gives any maximum of the density on a bond between two like atoms of a non-metal or metalloid to those atoms.", "Electrons between the atoms, as in an electride, count as an atom's unless the density has a maximum there.", "The values leave out spin–orbit coupling.", "The remaining notes are on the crystal's structure and ground state.", "r²SCAN can give a metal moments that are too large, or that the real one lacks, and can choose the wrong order."], "structure": {"cell": {"a": 14.489, "b": 4.117, "c": 6.529, "beta": 108.09}, "sites": [["Mn", "4i", 0.2769, 0, 0.3575], ["Au", "4i", 0.0982, 0, 0.4439], ["Au", "4i", 0.179, 0, 0.9093], ["Au", "4i", 0.3593, 0, 0.8124], ["Au", "4i", 0.456, 0, 0.2722], ["Zn", "2a", 0, 0, 0]], "relaxed_in": "r²SCAN", "starting_structure": "a calculated one from the Alexandria database"}, "values": {"mean_charges_e": {"Mn": 1.03, "Au": -0.34, "Zn": 0.69}, "charges_of_unlike_sites_e": {"Au1": -0.41, "Au2": -0.32, "Au3": -0.41, "Au4": -0.23}, "mean_basin_volumes_Å3": {"Mn": 11.2, "Au": 18.9, "Zn": 11.7}}, "ground_state": {"method": "r²SCAN", "program": "our DFT code", "energy_above_hull_meV_per_atom": 26, "magnetic_order": "antiferromagnetic"}, "run_times": {"this_property": ["Our DFT code, r²SCAN single point with Bader charges (11 atoms, 512 k-points, spin-polarised): 3.2 min on 16 vCPUs (AMD EPYC)."]}}